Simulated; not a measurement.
{"formula": "Tl4Ta2S11", "space_group": "P-1", "property": "relaxed structure and ground state", "method": {"name": "r²SCAN", "program": "dft", "spin_orbit_shift_from": {"band gap": "r²SCAN+SOC", "formation energy": "r²SCAN+SOC"}, "in_general": "The crystal is relaxed with density functional theory in a plane-wave PAW code, using r²SCAN, a meta-GGA functional, with spin. DFT starts from a learned potential's guess (PET-MAD or PET-OMat) where that lies near the starting structure, and from the starting structure too where the guess goes far. A few collinear magnetic orders are tried wherever a moment survives, and the relaxation keeps the starting symmetry unless such an order lowers it. All this is at 0 K, for perfectly ordered crystals, without zero-point energy, spin–orbit coupling, a Hubbard U or long-range dispersion forces."}, "structure": {"cell": {"a": 7.974, "b": 9.015, "c": 13.343, "alpha": 72.25, "beta": 89.06, "gamma": 85.27}, "sites": [["Tl", "2i", 0.0011, 0.2737, 0.3849], ["Tl", "2i", 0.2577, 0.5822, 0.9149], ["Tl", "2i", 0.2844, 0.0337, 0.9281], ["Tl", "2i", 0.4419, 0.238, 0.5246], ["Ta", "2i", 0.1631, 0.8891, 0.3094], ["Ta", "2i", 0.3757, 0.6359, 0.1956], ["S", "2i", 0.0233, 0.3173, 0.6175], ["S", "2i", 0.0911, 0.9318, 0.7511], ["S", "2i", 0.1051, 0.5685, 0.1494], ["S", "2i", 0.1097, 0.8061, 0.1293], ["S", "2i", 0.1304, 0.1368, 0.1685], ["S", "2i", 0.2273, 0.9573, 0.4551], ["S", "2i", 0.2285, 0.6012, 0.3884], ["S", "2i", 0.3949, 0.511, 0.6862], ["S", "2i", 0.4544, 0.3546, 0.255], ["S", "2i", 0.4552, 0.8671, 0.245], ["S", "2i", 0.4931, 0.2946, 0.965]], "relaxed_in": "r²SCAN", "starting_structure": "a measured one from the Crystallography Open Database", "before_relaxation": {"space_group": "P-1", "cell": {"a": 7.837, "b": 8.902, "c": 13.176, "alpha": 72.69, "beta": 88.74, "gamma": 85.67}, "sites": [["Tl", "2i", 0.0016, 0.2809, 0.382], ["Tl", "2i", 0.249, 0.5836, 0.9148], ["Tl", "2i", 0.2805, 0.0342, 0.9317], ["Tl", "2i", 0.4362, 0.2377, 0.5264], ["Ta", "2i", 0.1626, 0.8912, 0.3095], ["Ta", "2i", 0.3792, 0.6347, 0.1955], ["S", "2i", 0.027, 0.3195, 0.6167], ["S", "2i", 0.0966, 0.9327, 0.7501], ["S", "2i", 0.104, 0.5601, 0.1519], ["S", "2i", 0.107, 0.8018, 0.13], ["S", "2i", 0.1286, 0.1423, 0.1677], ["S", "2i", 0.2274, 0.9607, 0.4554], ["S", "2i", 0.2299, 0.5995, 0.3903], ["S", "2i", 0.3858, 0.5087, 0.6865], ["S", "2i", 0.4588, 0.3504, 0.2578], ["S", "2i", 0.4595, 0.8722, 0.243], ["S", "2i", 0.4888, 0.2976, 0.967]]}}, "values": {"volume_Å3_per_atom": 26.78, "density_g_per_cm3": 5.59, "formation_energy_eV_per_atom": -0.68, "cohesive_energy_eV_per_atom": 4.02, "band_gap_eV": 1.69, "least_direct_gap_eV": 1.74, "formation_energy_with_spin_orbit_eV_per_atom": -0.641, "band_gap_with_spin_orbit_eV": 1.65, "magnetic_order": "none"}, "measured": ["Measured at an unlisted temperature: a = 7.837 Å, b = 8.902 Å, c = 13.176 Å, α = 72.69°, β = 88.74° and γ = 85.67° (Teske and Bensch, Zeitschrift für anorganische und allgemeine Chemie 627, 385, 2001; COD 1535383). The relaxed volume is 4.0% larger. In the measured cell, the relaxed fractional coordinates put every atom within 0.08 Å of its measured place."], "notes_on_the_results": {"notes": ["Relaxed Tl₄Ta₂S₁₁: space group P-1, 34 atoms in the primitive cell, 26.78 Å³ per atom, 5.59 g/cm³", "Neighbours: Tl1 and Tl4 have 9 S at 3.02 to 3.73 Å [more S from 3.92 Å]. Tl2 has 7 S at 2.98 to 3.52 Å [1 more S at 3.79 Å]. Tl3 has 6 S at 3.06 to 3.35 Å [1 more S at 3.76 Å]. Ta1 and Ta2 have 7 S at 2.29 to 2.78 Å [distorted TaS₇ pentagonal bipyramid]. S1, S3 and S8 have 1 S at 2.07 to 2.09 Å, 1 Ta at 2.43 to 2.45 Å (S–S–Ta 65 to 67°) and 3 Tl at 3.26 to 3.67 Å. S2 has 1 S at 2.09 Å, 1 Ta at 2.47 Å (S–S–Ta 64°) and 3 Tl (1 at 3.10, 1 at 3.24 and 1 at 3.42 Å). S4 has 1 S at 2.08 Å, 2 Ta at 2.52 and 2.78 Å and 2 Tl at 3.22 and 3.35 Å. S5 has 1 S at 2.09 Å, 1 Ta at 2.44 Å (S–S–Ta 65°) and 1 Tl at 3.58 Å. S6 and S11 have 1 Ta at 2.29 to 2.30 Å and 4 Tl at 2.98 to 3.52 Å. S7 has 1 S at 2.07 Å, 2 Ta at 2.50 and 2.75 Å and 3 Tl (1 at 3.48, 1 at 3.53 and 1 at 3.60 Å). S9 has 1 S at 2.09 Å, 1 Ta at 2.45 Å (S–S–Ta 65°) and 2 Tl at 3.16 and 3.43 Å. S10 has 2 Ta at 2.48 and 2.50 Å (87° apart) and 2 Tl at 3.03 and 3.06 Å. The shortest Ta–Ta distance is 3.43 Å, Tl–Ta 3.77 Å and Tl–Tl 3.88 Å.", "Formation energy: −0.680 eV per atom, from hcp Tl (space group P6_3/mmc), bcc Ta (space group Im-3m) and orthorhombic S₈ (space group Fddd).", "Magnetism: no moments survive from a start with parallel spins.", "Band gap (r²SCAN): 1.69 eV, indirect, from a point near k = (−0.16, 0.19, 0.06) to the zone-boundary point k = (0, 0, 0.5). At their nearest, the two edges' k-points lie 0.30 Å⁻¹ apart. The least direct gap is 1.74 eV, at a point near k = (0.17, −0.21, 0). Here k is in the reciprocal axes of the conventional cell.", "Band gap in r²SCAN, with spin–orbit coupling: 1.65 eV, against 1.69 eV without it. With it the least direct gap is 1.70 eV.", "In r²SCAN the coupling raises the formation energy by 0.039 eV per atom, to −0.641."]}, "run_times": {"this_calculation": ["The learned potential PET-MAD, first guess at the structure, which DFT may not use (34 atoms): 15 s on 4 vCPUs (Intel Xeon).", "r²SCAN single point, 2 runs (34 atoms): 10 s (12 k-points) and 44 s (18 k-points, spin-polarised) on 16 vCPUs (Intel Xeon).", "r²SCAN relaxation, 2 runs (34 atoms): 40 s (18 k-points, 9 steps) and 45 s (60 k-points, 2 steps) on 16 vCPUs.", "r²SCAN single point with band energies, 3 runs (34 atoms, 18 k-points): from 15 s (bands at 15 k-points) to 40 s (bands at 83 k-points) on 16 vCPUs (AMD EPYC), summing to 74 s.", "r²SCAN+SOC single point with band energies (34 atoms, 12 k-points, bands at 16 k-points): 42 s on 16 vCPUs (AMD EPYC).", "Together these used 69 vCPU-minutes."]}}